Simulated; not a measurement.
{"formula": "Cs2La2PaSe6", "space_group": "C2/m", "property": "refractive index and optical absorption", "method": {"name": "r²SCAN+rVV10 by independent particles, moved to HSE06's gap, without excitons, local fields, phonons or spin–orbit coupling", "program": "dft", "known_error": "We have no test on magnets, and in our tests on 54 other crystals with direct gaps over 1.2 eV, it missed the refractive index measured below the gap by 3% on average."}, "notes": ["Spin–orbit coupling, which is left out, splits a partly filled f shell, and may change the gap and this spectrum markedly.", "The onsets share the error of HSE06's gap. We have no test on such magnets, and in our tests on four magnetic dioxides of actinides HSE06 missed the measured gap by 0.3 eV on average.", "Coordinates of k are in the reciprocal axes of the conventional cell.", "The remaining notes are on the crystal's structure and ground state.", "Few compounds of Pa have been made, so a missing competing phase is likelier than usual.", "A partly filled 5f shell has several states in r²SCAN, and a calculation can end in one that is up to 0.1 eV per atom above the lowest, with another gap and another ranking of the magnetic orders.", "r²SCAN puts the filled 5f levels of protactinium too high and the empty ones too low, so the real gap may be much wider than r²SCAN's.", "With spin–orbit coupling a gap in r²SCAN+rVV10 is usually too narrow, so it needn't be nearer the real one than the gap without.", "r²SCAN+rVV10 can choose the wrong magnetic order, or give one to a crystal that really has none."], "caution": "Some of these results are doubtful; see the notes after them.", "structure": {"cell": {"a": 7.567, "b": 13.028, "c": 8.811, "beta": 106.94}, "sites": [["Cs", "4g", 0, 0.1705, 0], ["La", "4h", 0, 0.3339, 0.5], ["Pa", "2c", 0, 0, 0.5], ["Se", "4i", 0.2537, 0, 0.3126], ["Se", "8j", 0.2231, 0.1601, 0.6873]], "relaxed_in": "r²SCAN+rVV10", "starting_structure": "a calculated one from the Alexandria database"}, "values": {"refractive_index_at_long_wavelengths": 2.13, "electronic_permittivity": 4.53, "refractive_index_at_589_nm": 2.29, "refractive_index_at_589_nm_by_polarisation": {"perpendicular to the ab plane": 2.11, "along b": 2.37, "along a": 2.38}, "birefringence_at_long_wavelengths": 0.145, "birefringence_at_589_nm": 0.267, "abbe_number": null, "onset_of_direct_absorption_at_1_per_μm_eV": 2.18, "onset_above_band_gap_eV": 0.01, "onset_of_direct_absorption_at_10_per_μm_eV": 4.32, "direct_absorption_at_589_nm_per_μm": 0, "efficiency_of_an_ideal_solar_cell_0.5_μm_thick_by_direct_absorption_percent": 12.8}, "ground_state": {"method": "r²SCAN+rVV10", "program": "dft", "energy_above_hull_meV_per_atom": 23, "magnetic_order": "ferromagnetic", "kind_of_order_is_decided_in_this_method": false}, "notes_on_the_results": {"notes": ["Every transition is moved up by 1.29 eV, which makes the least direct gap 2.17 eV, as in HSE06. That is also its band gap.", "The transition across r²SCAN+rVV10's least direct gap, at the zone-boundary point k = (0, 1, 0), is weak: its Kane energy 2|p|²/m is 0.03 eV, as a mean over polarisations. That is summed over the 2 transitions within about 0.03 eV of the lowest. The first transition at that point whose mean Kane energy is 1 eV or more lies 2.15 eV higher.", "Some polarisation reaches 1 per μm at 2.17 eV, but from 3.32 to 4.06 eV none does, and only at 4.16 eV do they all. The first polarisation lies at 6° from a and the last along b, 90° apart. In between, the strongest absorption falls back to 0.20 per μm, at 3.53 eV.", "Up to 9 eV, the mean ε₂, smoothed by 0.1 eV, has peaks of 0.56 at 2.3 eV, 5.8 at 4.8 eV and 7.5 at 7.8 eV.", "The mean index doesn't rise from 656 nm to 486, where it is 2.23 and 2.22, so it has no Abbe number.", "Sunlight (AM1.5G) offers 11.2 mA/cm² above the band gap of 2.17 eV, of which a film 500 nm thick on a mirror, with no reflection at its front, absorbs 7.5. With only the radiative loss of a perfect absorber with that gap, a film's efficiency would be 12.8%. That is as uncertain as the absorption near the edge.", "The shift exceeds the gap that it corrects, so the strength of the absorption near the edge is uncertain. Where that absorption is strong, the index is uncertain too, even at long wavelengths. In a magnet one shift for all transitions is crude, and those within an ion's own shell, which colour many such crystals, are missing. With Pa, spin–orbit coupling could lower the edge by anything from almost nothing to about 1.2 eV, and no value from this spectrum is corrected for that. If p, d or f levels of Pa form a band edge, spin–orbit coupling mixes them, which can brighten a weak or forbidden transition, though not one that parity forbids, and can shrink the spread between polarisations. r²SCAN+rVV10 misplaces the f levels of La and Pa, so the transitions from or to them are unreliable.", "A weaker band lies below the main absorption, and the onset at 1 per μm may be either's.", "The remaining notes are on the crystal's structure and ground state.", "The ground state's moments on protactinium are the spins alone, without the orbital moments that spin–orbit coupling brings. The real moments on protactinium, and their order, may be quite different, or they may vanish.", "The magnetic order is undecided, since the lowest states are too close to rank with confidence. The spins lie 7.5 Å or more apart and hardly couple, so they would be paramagnetic at all but the lowest temperatures."]}, "run_times": {"this_property": ["HSE06 single point with band energies, 2 runs (11 atoms, 3×3×3 k-mesh, bands at 7 k-points, spin-polarised): 7.7 to 8.2 min each on 16 vCPUs (AMD EPYC).", "PBEsol+U single point, 2 runs (11 atoms, 8 k-points, spin-polarised): 19 s to 4.5 min each on 4 vCPUs (Intel Xeon).", "PBEsol+U search for the lowest filling of the orbitals (11 atoms, 8 k-points, spin-polarised, light settings): 90 s on 4 vCPUs (Intel Xeon).", "r²SCAN+rVV10 single point with independent-particle optics, 2 runs (11 atoms, 100 k-points, spin-polarised): 68 s (1 k-point for the optics, 56 empty bands) and 11 min (107 empty bands, k·p interpolation between the k-points) on 16 vCPUs (AMD EPYC).", "Together these used 8.0 vCPU-hours."]}}